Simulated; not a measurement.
{"formula": "Mg2Ge0.886Si0.114", "space_group": "Fm-3m", "property": "random alloy", "of": {"alloy": "Mg2Ge1-xSix", "x": 0.114}, "method": {"name": "r²SCAN on a special quasirandom cell of 105 atoms, at 0 K and without the entropy of mixing; the gap is HSE06's without spin–orbit coupling, self-consistent on one k-point, plus what a dense mesh adds in the end members, and with degenerate band edges averaged", "program": "The DFT code, and icet 4.0 for the arrangement"}, "notes": ["In our tests two codes' mixing energies differed by up to 1.3 meV per atom, which here would be 0.04 eV in the interaction parameter.", "The cell holds only 4 Si atoms, so it is a rough stand-in for a random alloy, above all for the bowing.", "The distances are means over each shared site's 8 nearest atoms.", "The formation energy is relative to hcp Mg, diamond Ge and diamond Si.", "Our list of phases has no other structure of this formula, so none was compared."], "values": {"band_gap_eV": 0.52, "band_gap_with_spin_orbit_eV": 0.46, "gap_type": "indirect", "valence_top_at": "Γ", "conduction_bottom_at": "X", "least_direct_gap_at_the_points_calculated_eV": 1.83, "bowing_at_this_x_eV": 0.02, "end_members_gaps_in_this_structure_eV": {"Mg2Ge": 0.51, "Mg2Si": 0.56}, "mixing_energy_meV_per_atom": 0.0, "interaction_parameter_eV_per_shared_site": 0.0, "formation_energy_eV_per_atom": -0.335, "density_g_per_cm3": 2.99, "volume_Å3_per_atom": 21.48, "volume_above_vegards_law_percent": 0.0, "mean_nearest_neighbour_distances_Å": {"Mg–Ge": 2.76, "Mg–Si": 2.75}}, "structure": {"cell": {"a": 6.364}, "sites": [["Mg", "8c", 0.25, 0.25, 0.25], [{"Ge": 0.886, "Si": 0.114}, "4a", 0, 0, 0]], "relaxed_in": "r²SCAN", "starting_structure": "one between the relaxed Mg2Ge and Mg2Si, both begun in the structure of Mg2Ge, which is a measured one from the Crystallography Open Database"}, "ground_state": {"method": "r²SCAN", "program": "dft", "energy_above_hull_meV_per_atom": 0}, "notes_on_the_results": {"notes": ["The gap with spin–orbit coupling is HSE06's, less the 0.06 eV that the coupling takes from r²SCAN's gap in this cell.", "The structure is the supercell's average, in Mg2Ge's symmetry, and the atoms lie up to 0.01 Å from its sites. A learned potential took the relaxation's first steps, and DFT finished it."], "on_the_method": {"known_error": "In our tests on 27 semiconductors to which it gave under 1 eV, HSE06 missed the measured gap by 0.2 eV on average."}}, "run_times": {"this_property": ["The learned potential PET-MAD, first guess at the structure, which DFT may not use, 2 runs (3 atoms): 13 to 15 s each on 4 vCPUs (AMD EPYC).", "r²SCAN single point, 6 runs (3 atoms): from 5 s (5×5×5 k-mesh, spin-polarised) to 7 s (280 k-points) on 4 vCPUs (AMD EPYC), summing to 33 s.", "r²SCAN relaxation, 2 runs (3 atoms, 7×7×7 k-mesh): 5 s (2 steps) and 5 s (4 steps) on 4 vCPUs (AMD EPYC).", "r²SCAN relaxation (105 atoms, 2×2×2 k-mesh, 3 steps): 99 s on 16 vCPUs (AMD EPYC).", "r²SCAN single point with band energies, 9 runs (3 atoms): from 2 s (7×7×7 k-mesh, bands at 11 k-points) to 5 s (7×7×7 k-mesh, bands at 17 k-points) on 4 vCPUs (AMD EPYC), summing to 35 s.", "r²SCAN single point with band energies (105 atoms, 1 k-point, bands at 4 k-points): 38 s on 16 vCPUs (AMD EPYC).", "The learned potential PET-MAD, relaxations of the shaken end members, with the choice of their supercell (105 atoms): 46 s on 4 vCPUs (AMD EPYC).", "HSE06 single point with band energies, 4 runs (3 atoms, bands at 3 k-points): from 8 s (35 k-points) to 11 s (6×6×6 k-mesh) on 16 vCPUs (AMD EPYC), summing to 38 s.", "icet and the learned potential PET-MAD, search for a special quasirandom structure, and its relaxation to start DFT from (105 atoms): 30 s on 4 vCPUs (AMD EPYC).", "r²SCAN+SOC single point with band energies, 2 runs (3 atoms, 35 k-points, bands at 3 k-points): 5 to 6 s each on 4 vCPUs (AMD EPYC).", "r²SCAN+SOC single point with band energies (105 atoms, 1 k-point, bands at 2 k-points): 2.2 min on 16 vCPUs (AMD EPYC).", "HSE06 single point with unfolded bands (105 atoms, 1 k-point, bands at 2 k-points): 16 min on 32 vCPUs (AMD EPYC).", "Together these used 9.9 vCPU-hours.", "Its runs, timed or not, include those on its pure end members."]}}